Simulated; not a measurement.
{"formula": "C14H10BrN3", "space_group": "Cc", "property": "spin–orbit splittings at the band edges", "method": {"name": "r²SCAN with spin–orbit coupling", "program": "dft", "known_error": "In our tests on 11 semiconductors with no atom heavier than tellurium, r²SCAN's split-off energies were typically 5% under the measured ones (in Carrier and Wei, arXiv:cond-mat/0403409), while its gaps are usually too narrow, and its spin splittings have had only one test against measurement (Sakano et al., arXiv:1205.3005)."}, "notes": ["The bands, and so the gap, were made self-consistent with spin–orbit coupling, with no atom moved.", "Coordinates of k are in the reciprocal axes of the conventional cell."], "caution": "The crystal's structure or ground state is in some doubt; see the notes after the results.", "values": {"r²SCAN_gap_without_the_coupling_eV": 1.94, "r²SCAN_gap_with_the_coupling_eV": 1.94, "valence_top_at": "near k = (0.51, 0.07, 0.04)", "conduction_bottom_at": "near k = (0.51, 0.01, −0.49)", "valence_spin_splitting_meV": 0, "valence_spin_splitting_coefficient_α_eV_Å": "under 0.05", "conduction_spin_splitting_meV": 0, "conduction_spin_splitting_coefficient_α_eV_Å": "under 0.05"}, "structure": {"cell": {"a": 4.4, "b": 19.758, "c": 14.025, "beta": 91.14}, "sites": [["C", "4a", 0, 0.0047, 0], ["C", "4a", 0.0062, 0.2438, 0.4001], ["C", "4a", 0.1501, 0.0892, 0.1503], ["C", "4a", 0.1667, 0.341, 0.1223], ["C", "4a", 0.1952, 0.273, 0.7566], ["C", "4a", 0.2018, 0.1632, 0.8338], ["C", "4a", 0.2033, 0.0188, 0.5708], ["C", "4a", 0.2716, 0.0247, 0.1473], ["C", "4a", 0.3008, 0.2306, 0.8301], ["C", "4a", 0.3762, 0.4309, 0.5036], ["C", "4a", 0.3888, 0.3188, 0.1926], ["C", "4a", 0.4542, 0.3877, 0.5782], ["C", "4a", 0.4942, 0.2519, 0.1885], ["C", "4a", 0.4974, 0.361, 0.2664], ["H", "4a", 0.0977, 0.3059, 0.066], ["H", "4a", 0.2122, 0.1217, 0.2098], ["H", "4a", 0.2223, 0.4146, 0.447], ["H", "4a", 0.2706, 0.3252, 0.7538], ["H", "4a", 0.2834, 0.1306, 0.8909], ["H", "4a", 0.2678, 0.1152, 0.5135], ["H", "4a", 0.3621, 0.3368, 0.5791], ["H", "4a", 0.4265, 0.0068, 0.2027], ["H", "4a", 0.4128, 0.2194, 0.1311], ["H", "4a", 0.42, 0.4131, 0.2692], ["N", "4a", 0.0474, 0.4005, 0.1294], ["N", "4a", 0.173, 0.2217, 0.457], ["N", "4a", 0.3355, 0.0818, 0.5652], ["Br", "4a", 0.3955, 0.4486, 0.8939]], "relaxed_in": "r²SCAN+rVV10", "starting_structure": "a measured one from the Crystallography Open Database"}, "ground_state": {"method": "r²SCAN+rVV10", "program": "dft", "energy_above_hull_meV_per_atom": 315, "magnetic_order": "none"}, "notes_on_the_results": {"notes": ["Without the coupling, neither edge is a threefold level that lies clear of the other bands, so no split-off energy is given.", "Spins at the valence edge: the band's two branches lie within 1 meV of each other. Near the zone-boundary point k = (0.5, 0.5, 0) they have no splitting that is linear in k, or one with a coefficient under 0.05 eV Å.", "Spins at the conduction edge: the band's two branches lie within 1 meV of each other. Near the zone-boundary point k = (0.5, 0.5, −0.5) they have no splitting that is linear in k, or one with a coefficient under 0.05 eV Å.", "The remaining notes are on the crystal's structure and ground state.", "In our tests on crystals of molecules, so narrow a gap in r²SCAN+rVV10 was typically 25 to 40% narrower than HSE06's, which may itself be too narrow."]}, "run_times": {"this_property": ["r²SCAN single point, 2 runs (56 atoms): 11 s (20 k-points) and 19 s (80 k-points) on 16 vCPUs (AMD EPYC).", "r²SCAN single point with band energies, 3 runs (56 atoms, 20 k-points): from 14 s (bands at 17 k-points) to 25 s (bands at 67 k-points) on 16 vCPUs (AMD EPYC), summing to 63 s.", "r²SCAN+SOC single point with band energies (56 atoms, 20 k-points, with a search for the band edges over many further k-points): 1.7 min on 16 vCPUs (AMD EPYC).", "Together these used 52 vCPU-minutes."]}}